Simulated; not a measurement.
{"material": "amorphous Si₇₈B₂₂ oxynitride with 36% N", "nominal_atomic_percent": {"B": 8.46, "N": 22.16, "O": 39.4, "Si": 29.98}, "how_its_cells_were_made": "The learned potential PET-MAD-S 1.6 cooled 6 melts of about 102 atoms (starting temperature 3900 to 4400 K) at 110 to 120 K/ps, with its pressure corrected to DFT's, to 45% of their starting temperature, and then to 300 K in a few ps. VASP, in r²SCAN+rVV10 without spin, then relaxed each glass's atoms and volume at 0 K. Springs kept the hot anions from pairing. So fast a quench leaves more disorder than a real glass has, and the composition may really crystallise or unmix.", "cell": "Number 3 of 6. One cell's values scatter about the glass's.", "atoms_in_the_cell": {"B": 8, "N": 22, "O": 39, "Si": 30}, "structure": {"method": "A learned potential's quench, last relaxed in r²SCAN+rVV10 by our DFT code.", "cubic_cell_side_angstrom": 10.814, "positions_angstrom": {"B": [[8.24, 6.46, 2.0], [5.61, 3.45, 0.39], [10.79, 4.89, 9.57], [7.25, 10.01, 9.06], [1.89, 9.64, 2.62], [5.2, 1.33, 6.74], [3.75, 5.89, 5.29], [9.71, 6.07, 7.67]], "N": [[0.42, 6.24, 2.53], [0.7, 7.7, 10.79], [6.79, 2.95, 3.16], [2.52, 2.55, 4.87], [2.84, 6.15, 9.56], [5.8, 2.08, 5.66], [3.0, 10.38, 7.95], [7.63, 5.48, 9.44], [9.28, 1.94, 0.08], [5.06, 10.69, 6.26], [9.26, 3.91, 2.27], [1.95, 2.03, 7.7], [5.11, 4.73, 10.74], [0.01, 6.01, 8.63], [7.13, 5.72, 1.54], [9.1, 4.78, 7.24], [4.89, 2.32, 0.92], [2.71, 6.42, 4.36], [3.87, 6.0, 6.79], [7.31, 8.76, 8.3], [7.34, 0.5, 4.5], [4.59, 8.24, 8.2]], "O": [[2.42, 1.87, 1.96], [10.36, 4.77, 4.76], [0.26, 9.64, 7.38], [4.64, 1.71, 7.93], [0.9, 8.5, 5.18], [6.98, 3.39, 0.62], [8.54, 2.93, 5.32], [6.33, 4.4, 7.22], [3.41, 8.59, 5.88], [1.93, 7.92, 8.23], [2.78, 8.96, 3.38], [9.94, 1.26, 2.63], [10.12, 1.41, 8.42], [9.25, 7.24, 7.14], [6.6, 6.85, 6.53], [0.0, 5.21, 0.09], [7.86, 2.79, 8.6], [3.0, 1.3, 10.09], [7.82, 8.81, 5.52], [5.0, 5.39, 4.91], [1.37, 0.33, 5.64], [5.85, 7.27, 10.41], [0.24, 3.63, 9.21], [0.11, 2.87, 6.45], [4.18, 3.42, 3.11], [8.68, 6.2, 3.3], [9.1, 7.11, 1.12], [10.26, 9.93, 0.94], [2.07, 9.67, 1.27], [0.74, 10.15, 3.17], [3.01, 5.97, 1.49], [9.75, 10.52, 5.38], [8.93, 9.62, 3.16], [1.71, 4.17, 2.94], [6.11, 9.91, 9.88], [2.69, 3.74, 0.1], [8.04, 0.25, 9.04], [4.94, 0.84, 3.35], [1.08, 10.09, 9.72]], "Si": [[3.5, 6.93, 8.15], [8.4, 10.04, 4.65], [1.56, 9.6, 8.29], [5.91, 8.39, 9.26], [5.25, 2.31, 2.63], [4.13, 9.49, 7.02], [10.64, 6.61, 0.95], [7.78, 7.92, 6.89], [1.26, 6.88, 9.4], [3.21, 2.27, 0.57], [3.45, 5.18, 0.09], [9.67, 3.9, 5.93], [6.55, 5.78, 10.65], [0.81, 9.37, 0.29], [7.5, 4.07, 2.02], [3.2, 1.19, 8.49], [2.41, 8.09, 4.71], [2.65, 2.89, 3.3], [9.99, 5.22, 3.25], [0.35, 9.91, 5.79], [9.6, 2.41, 1.54], [7.23, 2.27, 4.72], [1.64, 1.88, 5.99], [5.65, 0.52, 4.8], [0.4, 2.51, 8.11], [2.08, 5.73, 2.83], [10.12, 10.46, 2.46], [8.78, 1.65, 9.35], [5.59, 5.6, 6.45], [7.67, 4.37, 8.23]]}}, "density": {"method": "The volume that VASP's r²SCAN+rVV10 gave after the learned potential's quench.", "known_error": "It was 4% from the measured density (root mean square) in 45 oxide glasses and dense films.", "g_per_cm3": 2.44}, "thermal_conductivity": {"method": "Calculated by the harmonic theory of Allen and Feldman, in r²SCAN+rVV10 without spin, by our plane-wave PAW DFT code. That relaxed the cell's atoms again at its volume, to 0.003 eV/Å, and found its force constants by perturbation theory, at 500 eV and Γ. They were interpolated to 4×4×4 wavevectors, with the long-ranged forces of the Born charges. A mode's diffusivity sums its couplings to the others by the heat flux, and we gave that sum's delta function a Gaussian's standard deviation of 1.8 meV, which is four spacings of the lower half of the modes. The modes have Bose–Einstein statistics, and the structure is frozen at every temperature. Anharmonicity, the long free paths of sound waves, any electrons' heat and a film's interfaces are left out.", "known_error": "It usually reads low, and it failed its check on films. For about 55 bulk oxide glasses at room temperature, it gave a median 0.8 of the measured value, and 0.65 to 1.1 for eight in ten. About a quarter of those were measured as diffusivities, which we multiplied by our own heat capacities. For 19 oxide and nitride films the median was 0.8 too, but that range was 0.5 to 1.6, and it predicted the changes between one laboratory's films no better than assuming none. In–Zn and In–Ga–Zn oxides read 0.45 to 0.75, and no oxide of Hf or Zr could be checked. Other temperatures are nearly unchecked, and the cold values can be much lower still, as Si₃N₄'s was at 100 K.", "at_300_k_w_per_m_k": 0.928, "along_x_y_and_z_at_300_k_w_per_m_k": [0.909, 0.791, 1.09], "by_temperature_w_per_m_k": {"100 K": 0.397, "150 K": 0.592, "200 K": 0.737, "250 K": 0.845, "300 K": 0.928, "400 K": 1.04, "500 K": 1.12, "600 K": 1.16}}, "dielectric_response": {"method": "Perturbation theory in r²SCAN+rVV10 by our DFT code, on a shifted 2×2×2 mesh, with the ions' part from the harmonic modes at Γ. One soft mode can dominate that part in a cell.", "known_error": "These weren't themselves checked against measurements. In 356 oxide cells both constants were a median 2% above those of a method in VASP, whose static constant erred by about 25% against measured oxides. That one was 1.6 to 1.8 times too high for five of nine films with much La or Zr, and only 0.4 to 0.6 of the four highest measured constants, those of Nb₂O₅, SrTa₂O₆, LaLuO₃ and a bismuth borate.", "electronic_dielectric_constant": 2.74, "static_dielectric_constant": 5.09, "mean_born_charges_e": {"B": 2.06, "N": -2.04, "O": -1.73, "Si": 3.2}}, "run_times": ["r²SCAN+rVV10 relaxation, perturbation theory with a field and Allen–Feldman sums in our DFT code (99 atoms): 352 s on 16 vCPUs (AMD EPYC)."]}